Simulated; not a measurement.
{"formula": "LaYRu2Zn", "space_group": "Imm2", "property": "optical response and colour of a metal", "method": {"name": "r²SCAN", "program": "dft", "known_error": "In our tests on 21 metals, its reflectance near 633 nm missed the measured one by 4 percentage points in the median, but by 19 to 28 in copper, TiN and AuAl₂, and in an earlier test by 38 in VN."}, "notes": ["The spectrum is that of independent particles, without local fields or spin–orbit coupling. The free electrons' damping isn't calculated, but taken as 0.1 eV. The transitions between bands are smeared by 0.1 eV, and their lifetimes, which would smooth peaks and dips, are left out.", "A reflectance is a flat surface's at normal incidence, and the colour is that of its mirror reflection in daylight. They and ε are means over polarisations. The film is free-standing and has that mean ε, and the sunlight is AM1.5G. The sphere is far smaller than the wavelength, and a value for a range is a mean over photon energy. The dip is the lowest clear local minimum from 390 to 750 nm, and its place is only rough.", "r²SCAN misplaces the f levels of La, so the transitions from or to them are unreliable.", "The lowest plasmon is taken as the first energy at which ε₁ rises through zero with an ε₂ under 2, or under 5 if that zero is sharp. The strongest peak of energy loss can lie far higher. Over 8 eV ε₁ often grazes zero, so the plasmon can be many eV wide, and another zero could have counted. Its energy hasn't been tested against measurement."], "values": {"unscreened_plasma_energy_of_free_electrons_eV": 3.67, "least_unscreened_plasma_energy_over_polarisations_eV": 3.41, "polarisation_of_plasmon_and_onset": "along b", "lowest_plasmon_eV": 12.43, "interband_onset_eV": null, "reflectance_percent": {"450 nm": 54, "550 nm": 51, "633 nm": 53, "650 nm": 54}, "permittivity_at_633_nm": {"ε1": 2.0, "ε2": 20}, "dip_in_reflectance": {"wavelength_nm": 570, "reflectance_percent": 51}, "interband_ε2": {"0.5 eV": 50, "0.75 eV": 41, "1 eV": 46, "1.25 eV": 27, "1.5 eV": 23, "2 eV": 19, "3 eV": 18, "5 eV": 6.5}, "colour_CIELAB": {"L*": 77, "a*": 2, "b*": -2, "C*": 3}, "sunlight_absorbed_by_an_opaque_piece_percent": 42, "daylight_through_a_10_nm_film_percent": 23, "width_of_hyperbolic_range_eV": 0.0, "absorption_of_a_small_sphere_in_water_um2_per_um3": {"400 to 700 nm": 13, "700 to 1350 nm": 5.0}, "mean_interband_ε2_from_800_to_2500_nm": 36}, "structure": {"cell": {"a": 4.326, "b": 5.707, "c": 8.359}, "sites": [["La", "2a", 0, 0, 0], ["Y", "2a", 0, 0, 0.4199], ["Ru", "4d", 0, 0.2704, 0.72], ["Zn", "2b", 0, 0.5, 0.2065]], "relaxed_in": "r²SCAN", "starting_structure": "a calculated one from the Open Quantum Materials Database"}, "ground_state": {"method": "r²SCAN", "program": "dft", "energy_above_hull_meV_per_atom": 66, "magnetic_order": "none"}, "notes_on_the_results": {"notes": ["The free electrons' plasma energy is 3.67 eV (3.4 along a, 4.0 along b and 3.5 along c). The plasmon is given for light polarised along b, where the crystal conducts best. That polarisation's ε₁ first rises through zero at 2.08 eV, but with an ε₂ of 16 that is too damped to count as a plasmon. The lowest zero that is sharp, or has little loss, is the plasmon at 12.43 eV.", "For light polarised along b, the ε₂ of the transitions between bands is already over 1 at 0.3 eV, the lowest energy that is looked at, so no onset is given. A clear window, in which it stays under 1 just above the plasmon, is looked for only where the plasmon lies under 5 eV.", "At 633 nm, by axis, ε is −2.1 + 20i along a, −1.8 + 17i along b and 9.8 + 22i along c. Depending on the polarisation, it reflects 56% along a, 53% along b and 50% along c, a contrast of 6 points.", "The absorption of a small sphere of it in water has no strong, clear peak between 0.5 and 5 eV, but rises to 83 μm² per μm³ by 5 eV. The sphere's plasmon needs ε₁ near −3.5 and a small ε₂.", "From 0.64 eV to 2.42 eV, ε₁ is negative for one polarisation and positive for another, and that is the widest of several such stretches. But to count as hyperbolic it has to be larger in size than ε₂ in both, and no such range is 0.05 eV wide. Within that stretch it comes nearest at 1.33 eV, where ε is −5.6 + 29i along a, −13 + 25i along b and 9.8 + 20i along c."]}, "run_times": {"this_property": ["r²SCAN single point with independent-particle optics (5 atoms, 576 k-points, 288-point k-mesh for the optics, 92 bands, k·p interpolation between the k-points): 74 s on 4 vCPUs (AMD EPYC)."]}}